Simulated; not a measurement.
{"formula": "Ag3Zn2", "space_group": "Fdd2", "property": "relaxed structure and formation energy", "method": {"name": "r²SCAN", "program": "dft", "known_error": "On alloys and other crystals with few anions or none in our tests, it missed measured formation enthalpies by 0.05 eV per atom and volumes by 1.5% on average. Its competing phases and elements may have used any of our builds. Put on one zero, their energies agreed within 0.13 meV per atom in nine of ten, but about one magnetic run in fifty ended in another state."}, "notes": ["A learned potential took the relaxation's first steps, and DFT finished it. No distortion of lower symmetry was looked for, except any that an order of spins or orbitals brings, so the crystal may be unstable against one.", "The hull is built from a list of measured and predicted phases of these elements, in the same method. Most of those were relaxed by a learned potential and then loosely by DFT, which in a few left the potential's cell as it was.", "In our tests the cohesive energies of 22 transition metals missed by 0.4 eV per atom on average, and a compound carries its elements' errors in proportion.", "The states at the Fermi level are averaged over about 0.1 eV.", "A label such as Ag1 counts that element's sites, in the structure's order.", "The formation energy is relative to fcc Ag and hcp Zn.", "Our list of phases has no other structure of this formula, so none was compared."], "values": {"formation_energy_eV_per_atom": -0.02, "energy_above_hull_meV_per_atom": 22, "cohesive_energy_eV_per_atom": 2.33, "band_gap_eV": 0.0, "states_at_fermi_level_per_eV_per_atom": 0.21, "unenhanced_sommerfeld_coefficient_mJ_per_K2_per_mol_of_atoms": 0.5, "density_g_per_cm3": 9.43, "volume_Å3_per_atom": 16.0, "magnetic_order": "none", "dimensions_of_bonding": 3, "is_polar": true, "nearest_neighbours_Å": {"Ag–Zn": 2.69}, "neighbours": {"Ag1": "6 Zn (2 at 2.69, 2 at 2.72 and 2 at 2.88 Å) and 6 Ag (2 at 2.86, 2 at 2.95 and 2 at 3.02 Å) [distorted anticuboctahedron]", "Ag2": "6 Zn at 2.70 to 3.05 Å and 6 Ag at 2.76 to 3.02 Å", "Zn": "9 Ag at 2.69 to 3.05 Å and 2 Zn at 2.87 Å"}, "lowest_mixture_of_other_formulas": [{"formula": "Ag2Zn", "space_group": "P-62m", "share_of_atoms": 0.675, "formation_energy_eV_per_atom": -0.038, "structure_is_from": "Alexandria"}, {"formula": "Ag6Zn7", "space_group": "R-3m", "share_of_atoms": 0.325, "formation_energy_eV_per_atom": -0.052, "structure_is_from": "Alexandria"}], "energy_above_that_mixture_meV_per_atom": 22}, "structure": {"cell": {"a": 9.481, "b": 13.327, "c": 5.066}, "sites": [["Ag", "8a", 0, 0, 0], ["Ag", "16b", 0.0461, 0.1015, 0.4892], ["Zn", "16b", 0.0261, 0.2026, 0.9495]], "relaxed_in": "r²SCAN", "before_relaxation": {"source": "a calculated one from the Alexandria database", "space_group": "Fdd2", "cell": {"a": 9.511, "b": 13.527, "c": 5.178}, "sites": [["Ag", "8a", 0, 0, 0], ["Ag", "16b", 0.0459, 0.1008, 0.4879], ["Zn", "16b", 0.0261, 0.2023, 0.9451]]}}, "notes_on_the_results": {"notes": ["The relaxed crystal is itself among the listed phases, one from Alexandria.", "No lower state came from starting with parallel spins."]}, "run_times": {"relaxation_and_ground_state": ["The learned potential PET-MAD, first guess at the structure, which DFT may not use (10 atoms): 14 s on 4 vCPUs (AMD EPYC).", "r²SCAN single point, 5 runs (10 atoms): from 17 s (75 k-points, spin-polarised) to 39 s (648 k-points) on 4 vCPUs (AMD EPYC), summing to 2.2 min.", "r²SCAN relaxation, 2 runs (10 atoms): 9 s (240 k-points, 6 steps) and 20 s (648 k-points, 5 steps) on 16 vCPUs (AMD EPYC).", "r²SCAN single point with band energies (10 atoms, 324 k-points, bands at 258 k-points): 25 s on 16 vCPUs (AMD EPYC).", "Together these used 24 vCPU-minutes."]}}